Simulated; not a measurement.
{"material": "amorphous In₅₈Sn₂₈Mg₁₄ oxide", "family": "amorphous oxide semiconductors", "design": {"base": "In", "second": "Mg", "second_percent": 14, "third": "Sn", "third_percent": 28, "fourth": null, "fourth_percent": 0}, "nominal_atomic_percent": {"In": 22.57, "Mg": 5.45, "O": 61.09, "Sn": 10.89}, "method": "The learned potential PET-MAD-S 1.6 cooled 6 melts of about 101 atoms (starting temperature 3400 to 3900 K) at 74 to 240 K/ps, with its pressure corrected to DFT's, to 45% of their starting temperature, and then to 300 K in a few ps. r²SCAN+rVV10 then relaxed each glass's atoms and volume at 0 K. Springs kept the hot anions from pairing. So fast a quench leaves more disorder than a real glass has, and the composition may really crystallise or unmix. VASP then calculated the cells in r²SCAN+rVV10 at one k-point, without spin. A cell counts as relaxed if no force is over 0.15 eV/Å. A learned potential proposes how the ions follow a strain or a field, and directions in which it slides are pinned. That can leave one cell's modulus a fifth too high. The moduli are Voigt's averages, an upper bound. Neighbours are counted within 1.32 times the cation's usual distance to its three nearest anions, and their means are over the cations. The mean bond length averages each kind of bond's median. The formation energy is from the elements' crystals and molecules, whose runs had their own cutoff and k-meshes, with no correction. The electrons' responses are plain r²SCAN's. ε∞ is from our DFT code, by perturbation theory on a 3×3×3 mesh, with the cells as VASP had relaxed them. The ions' part of κ is VASP's, with Born charges from a finite field at one k-point. The spectrum is VASP's, of independent electrons on a 3×3×3 mesh, with the empty bands raised by HSE06's shift. Tauc's line is fitted where α is 30,000 to 200,000 per cm, and no gap is given where it ends well below the cells' lowest transitions. The index is at 633 nm, from our DFT code's ε∞, with that spectrum's dispersion.", "check_against_measurements": {"summary": "Against measurements on dense films and bulk glasses of oxides and oxynitrides, this method's mean error, and its root-mean-square error in a change, were: density 1% low and 5% (45 cases); Young's modulus 18% low and 21% (29 cases); index 1% high and 3% (34 cases); dielectric constant κ 3% low and 37% (76 cases); Tauc gap 13% low and 23% (31 cases, and 1 with no value). Over amorphous materials of all sorts, they were 1% high and 2% for 50 bond lengths, and 1% high and 13% for 53 coordination numbers. No formation energy or thermal conductivity was compared. Those cases had ε∞ from VASP's finite field at one k-point, so the index and κ with our DFT code's ε∞ haven't been compared with measurements.", "properties": {"density": {"bar": "met", "least_change_taken_as_resolved": "12%"}, "Young's modulus": {"bar": "missed, with an error in a change of 21% (23% among films), against a bar of 11% and 64% for predicting no change", "least_change_taken_as_resolved": "26%"}, "refractive index": {"bar": "missed, with an error in a change of 4.1% among films, against a bar of 3.5% and 19% for predicting no change", "least_change_taken_as_resolved": "7%"}, "dielectric constant κ": {"bar": "missed, with an error in a change of 37% (45% among films), against a bar of 15% and 90% for predicting no change", "least_change_taken_as_resolved": "57%"}, "mean bond length": {"bar": "missed, with an error in a change of 2.7% among films, against a bar of 2% and 22% for predicting no change", "least_change_taken_as_resolved": "4%"}, "mean coordination number": {"bar": "missed, with an error in a change of 13% (15% among films), against a bar of 10% and 69% for predicting no change", "least_change_taken_as_resolved": "17%"}}}, "density_g_per_cm3": {"mean": 6.47, "standard_error": 0.028, "cells": 6}, "youngs_modulus_gpa": {"mean": 111.859, "standard_error": 4.115, "cells": 6}, "refractive_index": {"mean": 2.131, "standard_error": 0.005, "cells": 4}, "static_dielectric_constant": {"mean": 16.536, "standard_error": 0.991, "cells": 4}, "mean_coordination": {"mean": 5.621, "standard_error": 0.015, "cells": 6}, "mean_bond_length_angstrom": {"mean": 2.121, "standard_error": 0.003, "cells": 6}, "formation_energy_ev_per_atom": {"mean": -1.904, "standard_error": 0.006, "cells": 6}, "reuss_lower_bound_on_youngs_modulus_gpa": 103.722, "neighbours": {"In": {"O": {"number": 5.699, "median_distance_angstrom": 2.165}}, "Mg": {"O": {"number": 4.97, "median_distance_angstrom": 2.042}}, "O": {"In": {"number": 2.1, "median_distance_angstrom": 2.165}, "Mg": {"number": 0.444, "median_distance_angstrom": 2.042}, "Sn": {"number": 1.035, "median_distance_angstrom": 2.064}}, "Sn": {"O": {"number": 5.788, "median_distance_angstrom": 2.064}}}, "notes_on_the_results": {"remarks": ["1 of the 6 melts showed Bragg peaks at first, and ended amorphous only when cooled again, faster.", "HSE06's highest filled and lowest empty levels at Γ, which may be a defect's, lie 2.26, 2.30, 2.30, 2.18 eV apart in the cells. It puts the six levels on each side of the gap 1.07 eV further apart, on average, than r²SCAN does.", "No Tauc gap is given, since the fitted line ends below the cells' lowest transitions.", "The cells' own indices are 2.135, 2.117, 2.134, 2.138, and those cells' mean density is 6.474 g/cm³."]}, "run_times": ["r²SCAN response to a field in our DFT code, 4 runs (98 to 103 atoms): 26 to 33 s each on one H100."]}